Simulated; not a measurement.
{"formula": "Mn3Ni9Ga4", "space_group": "P4/mmm", "property": "magnetic moments under pressure", "method": {"name": "r²SCAN, from cells of slightly less and more volume with the shape and atoms relaxed, at 0 K", "program": "dft", "known_error": "In our tests of r²SCAN on three strongly magnetic metals, the net moment's fall with pressure was within 12% of the measured one in two of them, but three times too small in YFe₂, and in 29 crystals whose d ln m/d ln V was 1 or more, another meta-GGA found no magnetic order in half, and typically differed by a factor of two in the rest."}, "notes": ["The remaining notes are on the crystal's structure and ground state.", "r²SCAN can give a metal moments that are too large, or that the real one lacks, and can choose the wrong order."], "structure": {"cell": {"a": 5.39, "c": 6.478}, "sites": [["Mn", "1a", 0, 0, 0], ["Mn", "2e", 0, 0.5, 0.5], ["Ni", "1c", 0.5, 0.5, 0], ["Ni", "8r", 0.2544, 0.2544, 0.2476], ["Ga", "1b", 0, 0, 0.5], ["Ga", "1d", 0.5, 0.5, 0.5], ["Ga", "2f", 0, 0.5, 0]], "relaxed_in": "r²SCAN", "starting_structure": "a calculated one from the Materials Project"}, "values": {"log_moment_slope_with_log_volume": 0.52, "hydrostatic_bulk_modulus_GPa": 175}, "ground_state": {"method": "r²SCAN", "program": "dft", "energy_above_hull_meV_per_atom": 7, "magnetic_order": "ferromagnetic"}, "notes_on_the_results": {"notes": ["With 2% less and more volume (steps of 0.02 in ln V), and the shape and atoms relaxed, in the same magnetic order, the pressure changes by +3.66 and −3.33 GPa, which is a bulk modulus of 175 GPa. Each 1% of volume changes a by 0.36% and c by 0.29%.", "The integral of the spin density's size, which is 1.08 μB per atom, changes by −1.04% when squeezed and by +1.03% when stretched, so d ln m/d ln V is 0.52. The net moment changes by −0.122 and +0.121 μB per formula unit."]}, "run_times": {"this_property": ["r²SCAN relaxation in a fixed cell, 5 runs (16 atoms, 490 k-points, spin-polarised): from 23 s (1 step) to 61 s (3 steps) on 16 vCPUs (Intel Xeon), summing to 3.9 min."]}}